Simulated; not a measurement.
{"formula": "ScNi2P2", "space_group": "P4/nmm", "property": "Bader charges", "method": {"name": "r²SCAN, with Bader's analysis of the density", "program": "our DFT code", "known_error": "In our tests on over 100 crystals, our DFT code's and VASP's mean charges of an element differed by 0.01 e in the median, and by about 0.3 e at most, in perchlorates, where our DFT code's match a calculation with all the electrons."}, "notes": ["Sites are numbered by element in the order of the structure's list, and are given only where an element's atoms differ by 0.05 e or more.", "A Bader charge is not an oxidation state: in a salt it's usually smaller, and in an alloy it also counts how the atoms share the space.", "Our own script averages the atoms' charges, and gives any maximum of the density on a bond between two like atoms of a non-metal or metalloid to those atoms.", "Electrons between the atoms, as in an electride, count as an atom's unless the density has a maximum there."], "caution": "The crystal's structure or ground state is in some doubt; see the notes after the results.", "values": {"mean_charges_e": {"Sc": 1.65, "Ni": -0.15, "P": -0.67}, "charges_of_unlike_sites_e": {"Ni1": -0.08, "Ni2": -0.23, "P1": -0.48, "P2": -0.87}, "mean_basin_volumes_Å3": {"Sc": 10.8, "Ni": 11.7, "P": 16.0}}, "structure": {"origin_choice": 2, "cell": {"a": 3.847, "c": 8.944}, "sites": [["Sc", "2c", 0.25, 0.25, 0.2504], ["Ni", "2a", 0.75, 0.25, 0], ["Ni", "2c", 0.25, 0.25, 0.6231], ["P", "2b", 0.75, 0.25, 0.5], ["P", "2c", 0.25, 0.25, 0.8672]], "relaxed_in": "r²SCAN", "starting_structure": "a calculated one from the Alexandria database"}, "ground_state": {"method": "r²SCAN", "program": "our DFT code", "energy_above_hull_meV_per_atom": 80, "magnetic_order": "none"}, "notes_on_the_results": {"notes": ["The remaining notes are on the crystal's structure and ground state.", "Another structure of this formula, one built by analogy with a form of YNi₂P₂, in space group I4/mmm, lies 74 meV per atom below the crystal."]}, "run_times": {"this_property": ["Our DFT code, r²SCAN single point with Bader charges (10 atoms, 648 k-points): 35 s on 4 vCPUs (Intel Xeon)."]}}